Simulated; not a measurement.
{"formula": "YSc5Ni6", "space_group": "Cmmm", "property": "optical response and colour of a metal", "method": {"name": "r²SCAN", "program": "dft", "known_error": "In our tests on 21 metals, its reflectance near 633 nm missed the measured one by 4 percentage points in the median, but by 19 to 28 in copper, TiN and AuAl₂, and in an earlier test by 38 in VN."}, "notes": ["The spectrum is that of independent particles, without local fields or spin–orbit coupling. The free electrons' damping isn't calculated, but taken as 0.1 eV. The transitions between bands are smeared by 0.1 eV, and their lifetimes, which would smooth peaks and dips, are left out.", "A reflectance is a flat surface's at normal incidence, and the colour is that of its mirror reflection in daylight. They and ε are means over polarisations. The film is free-standing and has that mean ε, and the sunlight is AM1.5G. The sphere is far smaller than the wavelength, and a value for a range is a mean over photon energy. The dip is the lowest clear local minimum from 390 to 750 nm, and its place is only rough.", "The lowest plasmon is taken as the first energy at which ε₁ rises through zero with an ε₂ under 2, or under 5 if that zero is sharp. The strongest peak of energy loss can lie far higher. Over 8 eV ε₁ often grazes zero, so the plasmon can be many eV wide, and another zero could have counted. Its energy hasn't been tested against measurement."], "values": {"unscreened_plasma_energy_of_free_electrons_eV": 5.73, "least_unscreened_plasma_energy_over_polarisations_eV": 5.6, "polarisation_of_plasmon_and_onset": "none, as they are those of the mean ε", "lowest_plasmon_eV": 13.11, "interband_onset_eV": null, "reflectance_percent": {"450 nm": 38, "550 nm": 35, "633 nm": 40, "650 nm": 43}, "permittivity_at_633_nm": {"ε1": -1.0, "ε2": 7.3}, "dip_in_reflectance": {"wavelength_nm": 560, "reflectance_percent": 35}, "interband_ε2": {"0.5 eV": 13, "0.75 eV": 16, "1 eV": 17, "1.25 eV": 12, "1.5 eV": 8.2, "2 eV": 7.0, "3 eV": 12, "5 eV": 10}, "plasmonic_quality_−ε1/ε2_at_633_nm": 0.14, "colour_CIELAB": {"L*": 66, "a*": 4, "b*": -3, "C*": 5}, "sunlight_absorbed_by_an_opaque_piece_percent": 41, "daylight_through_a_10_nm_film_percent": 46, "width_of_hyperbolic_range_eV": 0.0, "absorption_of_a_small_sphere_in_water_um2_per_um3": {"400 to 700 nm": 21, "700 to 1350 nm": 8.8}, "mean_interband_ε2_from_800_to_2500_nm": 13}, "structure": {"cell": {"a": 4.49, "b": 13.52, "c": 6.391}, "sites": [["Y", "2a", 0, 0, 0], ["Sc", "2d", 0, 0, 0.5], ["Sc", "4i", 0, 0.3304, 0], ["Sc", "4j", 0, 0.3336, 0.5], ["Ni", "4l", 0, 0.5, 0.2679], ["Ni", "8n", 0, 0.1724, 0.2563]], "relaxed_in": "r²SCAN", "starting_structure": "a calculated one from the Alexandria database"}, "ground_state": {"method": "r²SCAN", "program": "dft", "energy_above_hull_meV_per_atom": 25, "magnetic_order": "none"}, "notes_on_the_results": {"notes": ["The free electrons' plasma energy is 5.73 eV (5.8 along a, 5.6 along b and 5.7 along c). The mean ε₁ first rises through zero at 2.03 eV, but with an ε₂ of 7.5 that is too damped to count as a plasmon. The lowest zero that is sharp, or has little loss, is the plasmon at 13.11 eV.", "Up to 8 eV, the mean ε₂ of the transitions between bands has local peaks of 17 at 0.9 eV and 12 at 3.1 eV. It is already over 1 at 0.3 eV, the lowest energy that is looked at, so no onset is given. A clear window, in which it stays under 1 just above the plasmon, is looked for only where the plasmon lies under 5 eV.", "Between 0.5 and 5 eV, a small sphere of it in water absorbs with its most prominent peak at 1.86 eV, where its cross-section for each volume is 27 μm² per μm³ and ε is −2.8 + 7.0i for the polarisation that absorbs most. By 5 eV that cross-section has risen further, to 53. The sphere's plasmon needs ε₁ near −3.5 and a small ε₂.", "From 4.28 eV to 4.46 eV, ε₁ is negative for one polarisation and positive for another, and that is the widest of several such stretches. But to count as hyperbolic it has to be larger in size than ε₂ in both, and no such range is 0.05 eV wide. Within that stretch it comes nearest at 4.40 eV, where ε is 0.29 + 10i along a, 0.60 + 11i along b and −0.27 + 11i along c."]}, "run_times": {"this_property": ["r²SCAN single point with independent-particle optics (12 atoms, 320 k-points, 80-point k-mesh for the optics, 210 bands, k·p interpolation between the k-points): 1.8 min on 4 vCPUs (AMD EPYC)."]}}